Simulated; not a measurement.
{"material": "Mo₂C on BP(110)", "family": "semiconductors under one contact", "design": {"semiconductor": "BP", "face": "(110)", "contact": "Mo2C"}, "name": "Mo₂C on BP(110)", "semiconductor": "BP", "semiconductor_face": "(110)", "contact": "Mo2C", "contact_structure": "ζ-Fe₂N type", "contact_space_group": "Pbcn", "spin": "none, so any magnetic order is left out", "terminating_element": null, "segregated_element": null, "method": "Periodic cells of alternating semiconductor and contact, each with two interfaces and its own orientation of the contact, which takes the strain. The learned potential PET-MAD chose each cell's endings and arrangement. Our DFT code then relaxed all but the semiconductor's middle in r²SCAN (PAW, 480 eV). A barrier joins r²SCAN's Fermi level to the bulk's HSE06 band edges through the electrostatic potential in that middle, with spin–orbit coupling in the valence edge. It and the interface energy are means of the cell's two interfaces. The interface energy is against the bulk semiconductor and the strained contact, whose strain energy is the learned potential's, at the chemical potentials given, which are in the middle of any range that is left free, and against the pure element for any added atoms. That with no reservoir has each cell at the potentials that favour it least, of those that the two crystals allow. A relaxation has settled once its forces are under 0.12 eV/Å and the next step promises under 0.03 eV, or once they are under 0.35 eV/Å and two steps have gained under 0.03 eV.", "check_against_measurements": {"summary": "The calculated electron barriers were compared with 84 published values, for cleanly laid metals and a few silicides on 16 semiconductors, and their difference between two semiconductors under one contact was 0.42 eV off (root mean square), or 0.38 eV without two partly finished cases. Diamond, SiC, GaN and ZnO were then set aside, as their barriers had been 0.6 to 1.2 eV off in separate checks of changing the contact, and on the other eleven it was 0.30 eV off, against 0.58 eV for predicting none, with barriers that were 0.16 eV too low on average, and nearly 0.4 eV on ZnS, ZnTe and CdTe. The difference between two contacts on one III–V crystal was worse than predicting none, and so was that between two nitrides or other such compounds on Si or Ge. On Ge, counting a later comparison, six of the seven contacts that were calculated under 0.35 eV measure 0.49 to 0.60. The ordered alloys, InAs, GaSb, AlSb, AlP, BP, BAs, BeTe, CdSe, the polar faces of CdS, compound contacts on any of these but Si and Ge, hole barriers, interface energies and the effect of changing the face are unchecked.", "properties": {"electron barrier": {"bar": "missed, with an error in a change of 0.42 eV, against a bar of 0.40 and 1.50 for predicting no change, once two partly finished cases are counted", "least_change_taken_as_resolved": "0.45 eV"}}, "failed": {"a barrier's change between two contacts on one III–V crystal": "an error in a change of 0.22 eV, against a bar of 0.40 and 0.17 for predicting no change", "a barrier's change between two nitrides or other such compounds on Si or Ge": "an error in a change of 0.36 eV, against a bar of 0.40 and 0.26 for predicting no change"}}, "notes": ["with one cell, the barrier is that of the arrangement found, and another search could give a different one", "every interface is clean and at 0 K; the search lets the outer 3 to 4 Å of each crystal mix, which for a reactive metal can take up most or all of the contact, as that may be only 11 Å thick", "the search is short and can miss the lowest arrangement, and the barriers have no image lowering or band bending", "the k-mesh is shifted to leave out the zone's centre, so states at a band's very edge aren't sampled; a negative barrier means that the Fermi level lies in the band, and its size is rough", "VASP supplied the band edges' small steps from the k-mesh to the true extrema, and the spin–orbit shift"], "caution": "Some of these results are doubtful; see the notes after them.", "electron_barrier_eV": 0.98, "hole_barrier_eV": 0.96, "hse06_band_gap_eV": 1.95, "interface_energy_J_per_m2": 1.38, "interface_energy_with_no_reservoir_J_per_m2": 1.92, "values_are": "means over the cells", "cells_without_a_result": 0, "barrier_standard_error_eV": 0.15, "barrier_standard_error_is": "from the difference between a cell's two interfaces", "chemical_potentials_against_the_elements_eV": {"B": -0.48, "P": -0.48, "Mo": -0.13, "C": -0.26}, "cells": [{"contact_face": "(001)", "contact_strains_percent": [5.9, -4.1], "area_angstrom2": 58.1, "formula": "C16B46Mo40P52", "electron_barrier_eV": 0.98, "hole_barrier_eV": 0.96, "interface_energy_J_per_m2": 1.38, "rough_electron_barriers_at_the_semiconductors_upper_and_lower_faces_from_the_field_in_its_middle_eV": [1.13, 0.83], "k_mesh": [4, 4, 1], "largest_force_eV_per_angstrom": 0.102, "relaxation_settled": true, "thickest_mixed_layer_angstrom": 0.0, "contact_atoms": 56, "contact_atoms_over_3.6_angstrom_from_the_semiconductors": 32, "structure_from_the_learned_potential": {"lattice_angstrom": [[6.409, 4.532, 0.0], [-6.409, 4.532, 0.0], [-1.565, -2.226, 32.34]], "species": ["Mo", "Mo", "Mo", "Mo", "C", "C", "C", "C", "Mo", "Mo", "Mo", "Mo", "Mo", "Mo", "Mo", "Mo", "P", "P", "P", "P", "P", "P", "P", "P", "B", "B", "B", "B", "B", "B", "B", "B", "P", "P", "P", "P", "B", "P", "B", "P", "B", "P", "B", "P", "B", "P", "B", "P", "B", "P", "B", "P", "B", "P", "B", "P", "B", "P", "B", "P", "B", "P", "B", "P", "B", "P", "B", "P", "B", "P", "B", "P", "B", "P", "B", "P", "B", "P", "B", "P", "B", "P", "B", "P", "B", "P", "B", "P", "B", "P", "B", "P", "B", "P", "B", "P", "B", "P", "B", "P", "P", "P", "B", "B", "B", "B", "P", "P", "B", "B", "P", "P", "P", "P", "Mo", "Mo", "Mo", "Mo", "Mo", "Mo", "Mo", "Mo", "C", "C", "C", "C", "Mo", "Mo", "Mo", "Mo", "Mo", "Mo", "Mo", "Mo", "C", "C", "C", "C", "Mo", "Mo", "Mo", "Mo", "Mo", "Mo", "Mo", "Mo", "C", "C", "C", "C", "Mo", "Mo", "Mo", "Mo"], "cartesian_positions_angstrom": [[-0.021, 3.507, -13.79], [-0.021, 8.039, -13.79], [-3.211, 3.474, -13.786], [3.198, 3.474, -13.786], [-1.601, 6.967, -12.929], [-1.601, 2.435, -12.929], [1.603, 4.542, -12.922], [-4.806, 4.542, -12.922], [3.228, 5.739, -12.127], [-3.181, 5.739, -12.127], [-0.001, 5.778, -12.127], [-0.001, 1.246, -12.127], [1.605, 3.518, -11.112], [-4.804, 3.518, -11.112], [-1.6, 3.449, -11.046], [4.809, 3.449, -11.046], [1.611, 5.722, -10.332], [1.611, 1.19, -10.332], [4.818, 5.66, -10.318], [-1.591, 5.66, -10.318], [0.017, 3.395, -8.883], [0.017, 7.927, -8.883], [3.201, 3.395, -8.884], [-3.208, 3.394, -8.884], [-1.594, 2.26, -8.773], [-1.594, 6.792, -8.773], [1.61, 2.241, -8.745], [1.61, 6.773, -8.745], [0.004, 0.018, -7.249], [-3.197, 4.55, -7.249], [0.003, 4.55, -7.248], [3.212, 4.55, -7.249], [-1.597, 1.138, -7.188], [-1.597, 5.67, -7.188], [-4.801, 5.66, -7.175], [1.607, 5.66, -7.176], [1.605, 6.798, -5.6], [-0.0, 3.399, -5.624], [-1.599, 6.797, -5.602], [-3.2, 3.399, -5.625], [-1.601, 2.265, -5.602], [3.21, 3.4, -5.625], [1.605, 2.267, -5.599], [0.001, 7.932, -5.625], [-3.205, 4.532, -4.006], [1.602, 5.665, -4.006], [0.0, 0.0, -4.006], [-1.602, 5.665, -4.006], [0.0, 4.532, -4.006], [-1.602, 1.133, -4.006], [3.205, 4.532, -4.006], [1.602, 1.133, -4.006], [-1.602, 6.798, -2.403], [-3.205, 3.399, -2.403], [1.602, 2.266, -2.403], [0.0, 7.931, -2.403], [1.602, 6.798, -2.403], [0.0, 3.399, -2.403], [-1.602, 2.266, -2.403], [3.205, 3.399, -2.403], [-6.409, 4.532, -0.801], [-1.602, 5.665, -0.801], [3.205, 4.532, -0.801], [1.602, 1.133, -0.801], [-3.205, 4.532, -0.801], [1.602, 5.665, -0.801], [0.0, 4.532, -0.801], [-1.602, 1.133, -0.801], [1.602, 2.266, 0.801], [0.0, 7.931, 0.801], [-1.602, 2.266, 0.801], [3.205, 3.399, 0.801], [-1.602, 6.798, 0.801], [-3.205, 3.399, 0.801], [1.602, 6.798, 0.801], [0.0, 3.399, 0.801], [3.205, 4.532, 2.403], [1.602, 1.133, 2.403], [0.0, 4.532, 2.403], [-1.602, 1.133, 2.403], [0.0, 0.0, 2.403], [-1.602, 5.665, 2.403], [-3.205, 4.532, 2.403], [1.602, 5.665, 2.403], [-1.602, 2.266, 4.006], [3.205, 3.399, 4.006], [1.602, 6.798, 4.006], [0.0, 3.399, 4.006], [1.602, 2.266, 4.006], [0.0, 7.931, 4.006], [-1.602, 6.798, 4.006], [-3.205, 3.399, 4.006], [-0.005, 4.545, 5.58], [-1.608, 1.134, 5.605], [-3.205, 4.539, 5.652], [1.6, 5.662, 5.595], [3.202, 4.539, 5.652], [1.602, 1.13, 5.595], [-0.004, 0.015, 5.579], [-1.606, 5.667, 5.606], [-0.002, 3.418, 7.167], [-0.002, 7.952, 7.166], [1.608, 2.278, 7.176], [1.606, 6.809, 7.177], [-1.611, 2.271, 7.198], [-1.611, 6.803, 7.199], [-3.212, 3.394, 7.3], [3.199, 3.396, 7.3], [-6.37, 4.538, 8.756], [0.04, 4.538, 8.756], [1.584, 5.784, 8.843], [1.584, 1.252, 8.843], [-1.565, 1.241, 8.877], [-1.565, 5.773, 8.878], [-1.726, 3.525, 9.912], [4.684, 3.525, 9.912], [-4.568, 3.556, 9.913], [1.841, 3.556, 9.913], [-3.218, 5.757, 10.735], [3.191, 5.757, 10.735], [0.048, 5.796, 10.799], [0.048, 1.264, 10.799], [-1.569, 4.622, 11.618], [4.84, 4.622, 11.618], [1.635, 2.43, 11.646], [1.635, 6.962, 11.646], [3.258, 3.498, 12.483], [-3.151, 3.498, 12.483], [0.05, 3.539, 12.485], [0.05, 8.071, 12.485], [-1.568, 5.791, 13.349], [-1.568, 1.259, 13.349], [1.625, 5.797, 13.376], [1.625, 1.265, 13.376], [3.245, 4.66, 14.212], [-3.164, 4.66, 14.212], [0.036, 6.933, 14.226], [0.036, 2.401, 14.226], [-1.573, 3.529, 15.086], [4.836, 3.529, 15.086], [1.63, 3.536, 15.094], [-4.779, 3.536, 15.094], [3.244, 5.804, 15.945], [-3.166, 5.804, 15.945], [0.041, 5.791, 15.956], [0.041, 1.259, 15.956], [-1.574, 4.668, 16.815], [4.835, 4.668, 16.815], [1.631, 6.925, 16.819], [1.631, 2.393, 16.819], [3.242, 3.54, 17.656], [-3.167, 3.54, 17.656], [0.037, 3.523, 17.672], [0.037, 8.055, 17.672]]}, "structure_relaxed_in_r2scan": {"lattice_angstrom": [[6.409, 4.532, 0.0], [-6.409, 4.532, 0.0], [-1.568, -2.231, 32.453]], "species": ["Mo", "Mo", "Mo", "Mo", "C", "C", "C", "C", "Mo", "Mo", "Mo", "Mo", "Mo", "Mo", "Mo", "Mo", "P", "P", "P", "P", "P", "P", "P", "P", "B", "B", "B", "B", "B", "B", "B", "B", "P", "P", "P", "P", "B", "P", "B", "P", "B", "P", "B", "P", "B", "P", "B", "P", "B", "P", "B", "P", "B", "P", "B", "P", "B", "P", "B", "P", "B", "P", "B", "P", "B", "P", "B", "P", "B", "P", "B", "P", "B", "P", "B", "P", "B", "P", "B", "P", "B", "P", "B", "P", "B", "P", "B", "P", "B", "P", "B", "P", "B", "P", "B", "P", "B", "P", "B", "P", "P", "P", "B", "B", "B", "B", "P", "P", "B", "B", "P", "P", "P", "P", "Mo", "Mo", "Mo", "Mo", "Mo", "Mo", "Mo", "Mo", "C", "C", "C", "C", "Mo", "Mo", "Mo", "Mo", "Mo", "Mo", "Mo", "Mo", "C", "C", "C", "C", "Mo", "Mo", "Mo", "Mo", "Mo", "Mo", "Mo", "Mo", "C", "C", "C", "C", "Mo", "Mo", "Mo", "Mo"], "cartesian_positions_angstrom": [[-0.059, 3.61, -13.822], [-0.059, 8.142, -13.822], [-3.21, 3.548, -13.807], [3.2, 3.548, -13.807], [-1.596, 7.032, -12.948], [-1.596, 2.5, -12.948], [1.602, 4.617, -12.932], [-4.807, 4.617, -12.932], [3.259, 5.789, -12.105], [-3.15, 5.789, -12.105], [-0.069, 5.839, -12.109], [-0.069, 1.307, -12.109], [1.561, 3.575, -11.177], [-4.848, 3.575, -11.177], [-1.637, 3.494, -11.087], [4.772, 3.494, -11.087], [1.608, 5.776, -10.347], [1.608, 1.244, -10.347], [4.816, 5.692, -10.284], [-1.593, 5.692, -10.284], [0.022, 3.399, -8.875], [0.022, 7.931, -8.874], [3.19, 3.402, -8.875], [-3.219, 3.401, -8.875], [-1.597, 2.282, -8.739], [-1.598, 6.814, -8.739], [1.609, 2.246, -8.725], [1.608, 6.779, -8.726], [-0.002, 0.013, -7.245], [-3.198, 4.544, -7.244], [0.003, 4.539, -7.242], [3.204, 4.539, -7.24], [-1.606, 1.133, -7.183], [-1.596, 5.666, -7.182], [-4.805, 5.65, -7.17], [1.603, 5.653, -7.17], [1.604, 6.796, -5.597], [-0.002, 3.392, -5.622], [-1.597, 6.794, -5.598], [-3.203, 3.397, -5.625], [-1.605, 2.262, -5.599], [3.209, 3.391, -5.621], [1.603, 2.264, -5.599], [0.002, 7.929, -5.626], [-3.205, 4.532, -4.006], [1.602, 5.665, -4.006], [0.0, 0.0, -4.006], [-1.602, 5.665, -4.006], [0.0, 4.532, -4.006], [-1.602, 1.133, -4.006], [3.205, 4.532, -4.006], [1.602, 1.133, -4.006], [-1.602, 6.798, -2.403], [-3.205, 3.399, -2.403], [1.602, 2.266, -2.403], [0.0, 7.931, -2.403], [1.602, 6.798, -2.403], [0.0, 3.399, -2.403], [-1.602, 2.266, -2.403], [3.205, 3.399, -2.403], [-6.409, 4.532, -0.801], [-1.602, 5.665, -0.801], [3.205, 4.532, -0.801], [1.602, 1.133, -0.801], [-3.205, 4.532, -0.801], [1.602, 5.665, -0.801], [0.0, 4.532, -0.801], [-1.602, 1.133, -0.801], [1.602, 2.266, 0.801], [0.0, 7.931, 0.801], [-1.602, 2.266, 0.801], [3.205, 3.399, 0.801], [-1.602, 6.798, 0.801], [-3.205, 3.399, 0.801], [1.602, 6.798, 0.801], [0.0, 3.399, 0.801], [3.205, 4.532, 2.403], [1.602, 1.133, 2.403], [0.0, 4.532, 2.403], [-1.602, 1.133, 2.403], [0.0, 0.0, 2.403], [-1.602, 5.665, 2.403], [-3.205, 4.532, 2.403], [1.602, 5.665, 2.403], [-1.602, 2.266, 4.006], [3.205, 3.399, 4.006], [1.602, 6.798, 4.006], [0.0, 3.399, 4.006], [1.602, 2.266, 4.006], [0.0, 7.931, 4.006], [-1.602, 6.798, 4.006], [-3.205, 3.399, 4.006], [-0.004, 4.544, 5.571], [-1.611, 1.13, 5.604], [-3.206, 4.532, 5.647], [1.602, 5.657, 5.596], [3.201, 4.53, 5.647], [1.602, 1.124, 5.596], [-0.006, 0.013, 5.57], [-1.608, 5.661, 5.604], [0.002, 3.428, 7.155], [0.003, 7.961, 7.155], [1.603, 2.281, 7.165], [1.603, 6.813, 7.166], [-1.61, 2.281, 7.194], [-1.609, 6.813, 7.194], [-3.218, 3.409, 7.309], [3.192, 3.407, 7.31], [-6.383, 4.514, 8.782], [0.027, 4.514, 8.782], [1.618, 5.83, 8.875], [1.618, 1.298, 8.875], [-1.562, 1.233, 8.874], [-1.562, 5.765, 8.874], [-1.578, 3.52, 10.099], [4.831, 3.52, 10.099], [-4.615, 3.593, 10.016], [1.794, 3.593, 10.017], [-3.159, 5.817, 10.739], [3.25, 5.817, 10.739], [0.072, 5.871, 10.805], [0.072, 1.339, 10.805], [-1.549, 4.701, 11.722], [4.86, 4.701, 11.722], [1.667, 2.444, 11.694], [1.667, 6.976, 11.694], [3.251, 3.571, 12.552], [-3.158, 3.571, 12.552], [0.127, 3.633, 12.548], [0.127, 8.165, 12.548], [-1.585, 5.866, 13.422], [-1.585, 1.334, 13.422], [1.623, 5.856, 13.435], [1.623, 1.324, 13.435], [3.266, 4.725, 14.286], [-3.143, 4.725, 14.286], [0.053, 7.012, 14.284], [0.053, 2.48, 14.284], [-1.586, 3.584, 15.204], [4.823, 3.584, 15.204], [1.612, 3.625, 15.203], [-4.798, 3.625, 15.203], [3.24, 5.88, 16.008], [-3.169, 5.88, 16.008], [0.06, 5.838, 16.003], [0.06, 1.306, 16.003], [-1.572, 4.749, 16.916], [4.837, 4.749, 16.916], [1.616, 6.995, 16.916], [1.616, 2.463, 16.916], [3.258, 3.602, 17.746], [-3.152, 3.602, 17.746], [0.072, 3.6, 17.776], [0.072, 8.132, 17.776]]}}], "notes_on_the_results": {"notes": ["in cell 1 the two interfaces together are rich in the semiconductor's anions, as the search could choose among a face's endings and add atoms; a real contact with fewer to draw on could have another barrier", "the search could add or remove atoms at the chemical potentials given, as if from a reservoir, and the interface energy includes what that gained; had the two crystals been their only source, with pure elements left over, the same cells would give 1.92 J/m², or less if those elements reacted in turn"]}, "run_times": ["structure search with the learned potential PET-MAD, 2 runs (136 to 154 atoms): 606 to 1,217 s each on 16 vCPUs (AMD EPYC).", "r²SCAN relaxation in our DFT code (154 atoms): 175 s on 16 vCPUs (AMD EPYC).", "r²SCAN single point in our DFT code (154 atoms): 301 s on 16 vCPUs (AMD EPYC)."]}